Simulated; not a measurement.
{"formula": "CaCo(SeO4)2", "space_group": "R-3", "property": "magnetic ground state among collinear orders", "method": {"name": "r²SCAN+U (U = 2.3 eV on Co)", "program": "dft", "known_error": "On oxides and halides with a U in our tests, it told rightly whether a magnet has a net moment or is an antiferromagnet in 158 of 184, missed measured ordered moments by 0.3 μB on average, and gave an order to 10 of 11 that really have none. Its competing phases and elements may have used any of our builds. Put on one zero, their energies agreed within 0.13 meV per atom in nine of ten, but about one magnetic run in fifty ended in another state."}, "notes": ["The moments are spins alone, and a site's is that within a sphere whose radius is about 0.4 of its atom's shortest bond.", "In our tests on oxides, the gap in r²SCAN with a U missed measured ones by 0.5 eV on average, and was about as often too wide as too narrow."], "caution": "Some of these results are doubtful; see the notes after them.", "values": {"magnetic_order": "ferromagnetic", "kind_of_order_is_decided_in_this_method": false, "net_moment_μB_per_formula_unit": 3.0, "magnetisation_T": 0.24, "site_moments_μB": {"Co": 2.65}, "list_of_orders": [{"order": "parallel spins", "energy_meV_per_magnetic_atom": 0}, {"order": "spins opposed in none of the Co–Co pairs at 4.91 Å and all at 7.56 Å", "energy_meV_per_magnetic_atom": 0.0}, {"order": "spins opposed in 2/3 of the Co–Co pairs at 4.91 Å and 1/3 at 7.56 Å", "energy_meV_per_magnetic_atom": 0.3}, {"order": "spins opposed in 2/3 of the Co–Co pairs at 4.91 Å and 2/3 at 7.56 Å", "energy_meV_per_magnetic_atom": 0.3}]}, "structure": {"cell": {"a": 4.906, "c": 21.037}, "sites": [["Ca", "3a", 0, 0, 0], ["Co", "3b", 0, 0, 0.5], ["Se", "6c", 0, 0, 0.2476], ["O", "6c", 0, 0, 0.3258], ["O", "18f", 0.009, 0.3277, 0.7742]], "relaxed_in": "r²SCAN+U (U = 2.3 eV on Co)", "starting_structure": "a calculated one from the Alexandria database"}, "ground_state": {"method": "r²SCAN+U", "program": "dft", "energy_above_hull_meV_per_atom": 94}, "notes_on_the_results": {"notes": ["By their coarse meshes of k-points, the list's energies can be several meV off.", "The lowest orders that were compared lie within 1 meV per magnetic atom of each other, so in this method the crystal would order only below about 10 K, if at all, unless other pairs of spins couple more strongly.", "The magnetic order is undecided, since the lowest states are too close to rank with confidence. One of them has opposed spins and no net moment, and the values are for another.", "This is the lowest state found from five collinear starts. The list's distances and energies, per Co, are from rougher runs with fewer k-points, on the structure relaxed from parallel spins. With the full k-points, and relaxed only where that promised a gain, the best other state lies within 0.1 meV per Co of it. In the rougher runs, an opposed order at +0.3 meV per Co has a gap in r²SCAN+U that is 0.08 eV wider than parallel spins'. The list leaves out the state without moments, which lies at +2757.", "The electrons with a U may settle in several states, and this is the lowest that a search found in this cell."]}}